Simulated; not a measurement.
{"formula": "LaMnInS3", "space_group": "Pnma", "property": "band gap and magnetic moments under pressure", "method": {"name": "r²SCAN, from cells of slightly less and more volume with the shape and atoms relaxed, at 0 K", "program": "dft", "known_error": "In our tests of r²SCAN on nine mostly stiff crystals without moments, the gap's dE/d ln V was on average 1.0 eV from the measured one and its dE/dP 7 meV per GPa, though a soft crystal's error per GPa can be many times that, and those tests say nothing of a magnet's slopes."}, "notes": ["The remaining notes are on the crystal's structure and ground state.", "r²SCAN can choose the wrong magnetic order, or give one to a crystal that really has none."], "caution": "The crystal's structure or ground state is in some doubt; see the notes after the results.", "structure": {"cell": {"a": 11.667, "b": 4.254, "c": 11.91}, "sites": [["La", "4c", 0.0115, 0.25, 0.1728], ["Mn", "4c", 0.2578, 0.25, 0.8119], ["In", "4c", 0.161, 0.25, 0.525], ["S", "4c", 0.1076, 0.25, 0.9451], ["S", "4c", 0.2713, 0.25, 0.2135], ["S", "4c", 0.4596, 0.25, 0.8388]], "relaxed_in": "r²SCAN", "starting_structure": "a calculated one from the Open Quantum Materials Database"}, "values": {"gap_slope_with_pressure_meV_per_GPa": -79.8, "gap_slope_with_log_volume_eV": 3.27, "least_direct_gap_slope_with_log_volume_eV": 2.4, "log_moment_slope_with_log_volume": 0.14, "hydrostatic_bulk_modulus_GPa": 41.0}, "ground_state": {"method": "r²SCAN", "program": "dft", "energy_above_hull_meV_per_atom": 68, "band_gap_eV": 1.55, "magnetic_order": "antiferromagnetic"}, "notes_on_the_results": {"notes": ["With 2% less and more volume (steps of 0.02 in ln V), and the shape and atoms relaxed, in the same magnetic order, the pressure changes by +0.87 and −0.77 GPa, which is a bulk modulus of 41.0 GPa. Each 1% of volume changes a by 0.23%, b by 0.29% and c by 0.48%.", "The r²SCAN gap changes by −65 meV when squeezed and by +66 meV when stretched, so dE/d ln V is 3.27 eV and dE/dP is −79.8 meV per GPa.", "The least direct gap changes by −50 meV when squeezed and by +46 meV when stretched, so its dE/d ln V is 2.40 eV and its dE/dP is −58.6 meV per GPa.", "The integral of the spin density's size, which is 0.80 μB per atom, changes by −0.29% when squeezed and by +0.28% when stretched, so d ln m/d ln V is 0.14.", "The remaining notes are on the crystal's structure and ground state.", "In its magnetic order, a distortion shifts atoms by up to 0.03 Å, which is averaged out in the structure that is given.", "Without a U, the gap in r²SCAN of a compound with moments on an open d shell can be several times too narrow."]}, "run_times": {"this_property": ["r²SCAN relaxation in a fixed cell, 7 runs (48 atoms, 40 k-points, spin-polarised): from 1.9 min (3 steps) to 4.2 min (7 steps) on 16 vCPUs (AMD EPYC), summing to 18 min.", "r²SCAN single point with band energies, 3 runs (48 atoms, 40 k-points, spin-polarised): from 61 s (bands at 12 k-points) to 70 s (bands at 18 k-points) on 16 vCPUs (AMD EPYC), summing to 3.2 min.", "Together these used 5.7 vCPU-hours."]}}